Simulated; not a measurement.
{"formula": "Yb2RhRuO6", "space_group": "C2/m", "property": "band gap", "method": {"name": "HSE06, without phonons or spin–orbit coupling", "program": "dft", "known_error": "In our one test on a magnet of a 4d or 5d metal HSE06's gap was about 2 eV wider than the measured one, and in 44 magnetic insulators of 3d metals it missed by 0.7 eV on average."}, "notes": ["The least direct gap is taken within one spin.", "HSE06's band edges were sought on its k-mesh, at points where the ground state's bands lie at or near their edges, and where its own levels pointed to a narrower gap. So a place that symmetry doesn't fix is usually taken from those bands, and is only rough.", "HSE06 with spin–orbit coupling isn't set up here for magnets.", "Spin–orbit coupling, which is left out, splits a partly filled f shell, and may change this gap markedly.", "Coordinates of k are in the reciprocal axes of the conventional cell.", "The remaining notes are on the crystal's structure and ground state.", "r²SCAN binds trivalent Yb too weakly, by about 0.6 eV for each Yb atom beyond its usual error, and divalent YbCl₂ by 0.4, in our tests against measurement. It also puts Yb's filled 4f levels too high, which narrows the gap of a compound of divalent Yb or closes it.", "The magnetic orders were compared without spin–orbit coupling, which is strong on Ru, and can change which is lowest.", "r²SCAN can give a metal moments that are too large, or that the real one lacks, and can choose the wrong order."], "caution": "Some of these results are doubtful; see the notes after them.", "structure": {"cell": {"a": 9.493, "b": 5.38, "c": 5.469, "beta": 124.3}, "sites": [["Yb", "4i", 0.2505, 0, 0.724], ["Rh", "2a", 0, 0, 0], ["Ru", "2d", 0, 0.5, 0.5], ["O", "4i", 0.2529, 0, 0.1314], ["O", "8j", 0.0733, 0.2479, 0.3294]], "relaxed_in": "r²SCAN", "starting_structure": "a calculated one from the Alexandria database"}, "values": {"band_gap_eV": 1.46, "gap_type": "indirect", "valence_top_at": "near k = (0, 0.4, 0)", "conduction_bottom_at": "near k = (0.85, 0.33, −0.48)", "least_direct_gap_eV": 1.5, "least_direct_gap_at": "near k = (0.79, 0, 0.21)", "band_gap_with_spin_orbit_eV": null}, "ground_state": {"method": "r²SCAN", "program": "dft", "energy_above_hull_meV_per_atom": 113, "band_gap_eV": 0.0, "band_gap_with_spin_orbit_eV": 0.0, "magnetic_order": "ferromagnetic", "kind_of_order_is_decided_in_this_method": false}, "notes_on_the_results": {"notes": ["Both edges belong to the minority spin.", "HSE06 can hold up moments and open a false gap in a compound of a 4d or 5d metal that is really a metal, as many ruthenates and molybdates are.", "The structure was relaxed as a metal's, since r²SCAN leaves it no gap.", "The remaining notes are on the crystal's structure and ground state.", "The magnetic order is undecided, since the lowest states are too close to rank with confidence.", "With an open 4f shell on Yb, the crystal may really have a gap: in our tests r²SCAN left none in NaYbS₂, to which HSE06 gave 2.2 eV."]}, "run_times": {"this_property": ["HSE06 single point with band energies (10 atoms, 5×5×5 k-mesh, bands at 18 k-points, spin-polarised): 23 min on 16 vCPUs (Intel Xeon)."]}}